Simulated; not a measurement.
{"formula": "Na3Sm2SbTe6", "space_group": "C2/m", "property": "refractive index and optical absorption", "method": {"name": "r²SCAN+rVV10 by independent particles, moved to HSE06's gap, without excitons, local fields, phonons or spin–orbit coupling", "program": "our DFT code", "known_error": "We have no test with 4f electrons held in the core, and in our tests on 54 other crystals with direct gaps over 1.2 eV, it missed the refractive index measured below the gap by 3% on average."}, "notes": ["If p, d or f levels of Sb and Te form a band edge, spin–orbit coupling mixes them, which can shrink the spread between polarisations. The 4f electrons of Sm are held in the core, so every transition from or to them is missing, and the real crystal can absorb light below these onsets.", "The onsets share the error of HSE06's gap. In our tests on six semiconductors with 4f electrons in the core, HSE06's gap was narrower than the measured one, mostly an edge of absorption, by 0.35 eV on average and by up to 0.6.", "Coordinates of k are in the reciprocal axes of the conventional cell.", "The remaining notes are on the crystal's structure and ground state.", "Sm is calculated as trivalent, with its 4f electrons held in the core, so their moment and levels are left out. Its PAW file is pslibrary's, regenerated with an added f projector that was set by agreement with VASP.", "Sm's empty 4f level may really lie below the conduction band, and narrow the gap.", "The gap in r²SCAN+rVV10 is typically 20 to 30% too narrow, by our tests.", "With spin–orbit coupling a gap in r²SCAN+rVV10 is usually too narrow, so it needn't be nearer the real one than the gap without.", "The ground state's values with spin–orbit coupling are our DFT code's without it, plus the changes that VASP finds in r²SCAN, since our DFT code can't add it with our PAW files that hold 4f electrons in the core."], "caution": "Some of these results are doubtful; see the notes after them.", "structure": {"cell": {"a": 7.714, "b": 13.358, "c": 7.842, "beta": 109.11}, "sites": [["Na", "2a", 0, 0, 0], ["Na", "4g", 0, 0.335, 0], ["Sm", "4h", 0, 0.1668, 0.5], ["Sb", "2d", 0, 0.5, 0.5], ["Te", "4i", 0.2513, 0, 0.7359], ["Te", "8j", 0.2427, 0.3365, 0.7378]], "relaxed_in": "r²SCAN+rVV10", "starting_structure": "a calculated one from the Alexandria database"}, "values": {"refractive_index_at_long_wavelengths": 2.97, "electronic_permittivity": 8.85, "refractive_index_at_589_nm": 3.65, "refractive_index_at_589_nm_by_polarisation": {"perpendicular to the ab plane": 3.23, "along b": 3.83, "along a": 3.87}, "birefringence_at_long_wavelengths": 0.264, "birefringence_at_589_nm": 0.633, "abbe_number": null, "onset_of_direct_absorption_at_1_per_μm_eV": 2.35, "onset_above_band_gap_eV": 0.15, "onset_of_direct_absorption_at_10_per_μm_eV": 2.42, "direct_absorption_at_589_nm_per_μm": 0, "efficiency_of_an_ideal_solar_cell_0.5_μm_thick_by_direct_absorption_percent": 14.2}, "ground_state": {"method": "r²SCAN+rVV10", "program": "our DFT code", "energy_above_hull_meV_per_atom": 6, "magnetic_order_without_4f_moments": "none"}, "notes_on_the_results": {"notes": ["Every transition is moved up by 0.31 eV, which makes the least direct gap 2.35 eV, as in HSE06. The band gap in HSE06 is 2.20 eV, and without phonons nothing is absorbed between the two.", "The transition across r²SCAN+rVV10's least direct gap, at a point near k = (0.26, 0, 0.31), is allowed: its Kane energy 2|p|²/m is 2.40 eV, as a mean over polarisations.", "Some polarisation reaches 1 per μm at 2.35 eV, and at 2.53 eV all of them do, a spread of 0.18 eV. The first polarisation lies at 3° from a and the last perpendicular to the ab plane, 88° apart.", "Up to 9 eV, the mean ε₂, smoothed by 0.1 eV, has peaks of 13 at 2.8 eV and 17 at 3.4 eV.", "The mean index rises by 1.0802 from 656 to 486 nm, for an Abbe number of 2.5, which doesn't count, since the crystal absorbs at or near those wavelengths.", "Sunlight (AM1.5G) offers 10.6 mA/cm² above the band gap of 2.20 eV, of which a film 500 nm thick on a mirror, with no reflection at its front, absorbs 8.1 by direct transitions. With only the radiative loss of a perfect absorber with that gap, a film's efficiency would be 14.2%.", "Spin–orbit coupling, which is left out, narrows the least direct gap by an estimated 0.17 eV, and may move the onsets by as much.", "The remaining notes are on the crystal's structure and ground state.", "The ground state's band edges weren't searched for again with spin–orbit coupling, so its gap with that may be too wide."]}, "run_times": {"this_property": ["Our DFT code, HSE06 single point with band energies (12 atoms, 3×3×3 k-mesh, bands at 9 k-points): 5.2 min on 16 vCPUs (Intel Xeon).", "Our DFT code, r²SCAN+rVV10 single point with independent-particle optics (12 atoms, 45 k-points, 157 bands, k·p interpolation between the k-points): 2.0 min on 4 vCPUs (Intel Xeon).", "Our DFT code, r²SCAN+rVV10 single point with independent-particle optics (12 atoms, 45 k-points, 1 k-point for the optics, 34 empty bands): 82 s on 4 vCPUs (Intel Xeon).", "Together these used 97 vCPU-minutes."]}}